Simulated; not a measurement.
{"formula": "La2Ti2O5S2", "space_group": "I4/mmm", "property": "band gap", "method": {"name": "HSE06, without phonons or spin–orbit coupling, but for the values that name the coupling", "program": "dft", "known_error": "In our tests on 25 oxides of early transition metals to which it gave 2 to 4 eV, HSE06 missed the measured gap, mostly an edge of absorption, by 0.4 eV on average, and was usually too wide."}, "notes": ["Coordinates of k are in the reciprocal axes of the conventional cell."], "values": {"band_gap_eV": 2.07, "gap_type": "direct", "valence_top_at": "Γ", "conduction_bottom_at": "Γ", "least_direct_gap_eV": 2.07, "band_gap_with_spin_orbit_eV": 2.0}, "structure": {"cell": {"a": 3.895, "c": 23.469}, "sites": [["La", "4e", 0, 0, 0.3356], ["Ti", "4e", 0, 0, 0.0763], ["O", "2a", 0, 0, 0], ["O", "8g", 0, 0.5, 0.0942], ["S", "4e", 0, 0, 0.2019]], "relaxed_in": "r²SCAN", "starting_structure": "a calculated one from the Alexandria database"}, "ground_state": {"method": "r²SCAN", "program": "dft", "energy_above_hull_meV_per_atom": 6, "band_gap_eV": 1.26, "magnetic_order": "none"}, "notes_on_the_results": {"notes": ["The valence bands are as high at the zone-boundary point k = (0, 0, 1), to within 0.01 eV.", "The gap with spin–orbit coupling is HSE06's, less the 0.07 eV that the coupling takes from the gap in r²SCAN on this structure."]}, "run_times": {"this_property": ["HSE06 single point with band energies (11 atoms, 147 k-points, bands at 2 k-points): 58 s on 16 vCPUs (AMD EPYC).", "r²SCAN+SOC single point with band energies (11 atoms, 49 k-points, with a search for the band edges over many further k-points): 21 s on 16 vCPUs (AMD EPYC).", "Together these used 21 vCPU-minutes.", "Of these, the runs added for a study of the band edges with spin–orbit coupling (methods run: r²SCAN+SOC) used 5.6 vCPU-minutes.", "A calculation may also rest on runs that weren't added for it."]}}